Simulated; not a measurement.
{"formula": "SrCa2Se3", "space_group": "Immm", "property": "infrared spectrum", "method": {"name": "r²SCAN+rVV10, from the harmonic vibrations at Γ and the Born charges, with the response to a field in r²SCAN", "program": "dft", "known_error": "In our tests of r²SCAN on 200 measured infrared and Raman lines of 41 crystals, half of the frequencies were within 1.6% and nine in ten within 7%, soft ones worst, but no intensity was compared with a measurement."}, "notes": ["By symmetry, the optical modes are 2Ag + 2B2g + 2B3g, seen in Raman spectra alone; and 3B1u + 3B2u + 3B3u, seen in infrared spectra alone.", "Only a few kinds of bond are examined in naming a mode's motion, so it may also stretch others.", "The lines are at their harmonic, transverse frequencies. Stability away from Γ wasn't calculated. Intensities are areas, averaged over directions and for a mole of the formula as it's written. A relative one has the largest as 100, and is null where symmetry forbids the line. Brackets give the direction of the field that is absorbed. Only the main shares of the kinetic energy are given.", "The remaining notes are on the crystal's structure and ground state.", "The gap in r²SCAN+rVV10 is typically 20 to 30% too narrow, by our tests."], "caution": "Some of these results are doubtful; see the notes after them.", "structure": {"cell": {"a": 4.253, "b": 6.04, "c": 12.774}, "sites": [["Sr", "2a", 0, 0, 0], ["Ca", "4i", 0, 0, 0.3337], ["Se", "2d", 0.5, 0, 0.5], ["Se", "4j", 0.5, 0, 0.174]], "relaxed_in": "r²SCAN+rVV10", "starting_structure": "a calculated one from the Alexandria database"}, "values": {"infrared_active_lines": 9, "strongest_line_cm-1": 176, "its_intensity_km_per_mol": 509, "total_intensity_km_per_mol": 1588, "highest_polar_longitudinal_frequency_cm-1": 254, "lines": [{"frequency_cm-1": 98, "symmetry": "B3u (∥ a)", "relative_intensity": 4, "raman_active": false, "kinetic_energy": "Se 64%, Sr 33%"}, {"frequency_cm-1": 99, "symmetry": "B2u (∥ b)", "relative_intensity": 3, "raman_active": false, "kinetic_energy": "Se 61%, Sr 34%"}, {"frequency_cm-1": 114, "symmetry": "B3g", "relative_intensity": null, "raman_active": true, "kinetic_energy": "Se 77%, Ca 23%"}, {"frequency_cm-1": 117, "symmetry": "B2g", "relative_intensity": null, "raman_active": true, "kinetic_energy": "Se 75%, Ca 25%"}, {"frequency_cm-1": 130, "symmetry": "B1u (∥ c)", "relative_intensity": 15, "raman_active": false, "kinetic_energy": "Se 67%, Sr 33%"}, {"frequency_cm-1": 137, "symmetry": "B3u (∥ a)", "relative_intensity": 1, "raman_active": false, "kinetic_energy": "Se 45%, Sr 44%", "motion": "stretches Sr–Se"}, {"frequency_cm-1": 146, "symmetry": "Ag", "relative_intensity": null, "raman_active": true, "kinetic_energy": "Se 95%", "motion": "stretches Sr–Se"}, {"frequency_cm-1": 159, "symmetry": "B1u (∥ c)", "relative_intensity": 21, "raman_active": false, "kinetic_energy": "Se 58%, Sr 42%", "motion": "stretches Sr–Se"}, {"frequency_cm-1": 161, "symmetry": "B2u (∥ b)", "relative_intensity": 88, "raman_active": false, "kinetic_energy": "Ca 73%, Se 27%", "motion": "stretches Ca–Se"}, {"frequency_cm-1": 167, "symmetry": "B2g", "relative_intensity": null, "raman_active": true, "kinetic_energy": "Ca 75%, Se 25%", "motion": "stretches Ca–Se"}, {"frequency_cm-1": 169, "symmetry": "B3g", "relative_intensity": null, "raman_active": true, "kinetic_energy": "Ca 77%, Se 23%", "motion": "stretches Ca–Se"}, {"frequency_cm-1": 176, "symmetry": "B3u (∥ a)", "relative_intensity": 100, "raman_active": false, "kinetic_energy": "Ca 65%, Se 32%", "motion": "stretches Ca–Se"}, {"frequency_cm-1": 185, "symmetry": "B2u (∥ b)", "relative_intensity": 12, "raman_active": false, "kinetic_energy": "Se 54%, Sr 44%", "motion": "stretches Sr–Se"}, {"frequency_cm-1": 189, "symmetry": "B1u (∥ c)", "relative_intensity": 67, "raman_active": false, "kinetic_energy": "Ca 80%, Se 16%", "motion": "stretches Ca–Se"}, {"frequency_cm-1": 208, "symmetry": "Ag", "relative_intensity": null, "raman_active": true, "kinetic_energy": "Ca 95%", "motion": "stretches Ca–Se"}]}, "ground_state": {"method": "r²SCAN+rVV10", "program": "dft", "energy_above_hull_meV_per_atom": 15, "magnetic_order": "none"}, "notes_on_the_results": {"notes": ["The second strongest line, at 161 cm⁻¹, is 88% as strong as the strongest, so a small error could make them change places.", "The Born charges, as means over directions and each element's atoms, are 2.35 for Sr, 2.33 for Ca and −2.34 for Se.", "The remaining notes are on the crystal's structure and ground state.", "Another structure of this formula, one from OQMD in space group P-3m1, lies 5 meV per atom below the crystal."]}, "run_times": {"this_property": ["r²SCAN+rVV10 finite-difference Γ-point phonons with their ground state (6 atoms, 72 k-points): 16 s on 16 vCPUs (AMD EPYC).", "r²SCAN DFPT permittivity and Born charges with their ground state (6 atoms, 72 k-points, further k-points of its own for the field's response): 13 s on 4 vCPUs (AMD EPYC).", "Together these used 5.1 vCPU-minutes."]}}